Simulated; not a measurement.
{"formula": "Cr2RhWO8", "space_group": "Cmmm", "property": "band gap", "method": {"name": "HSE06, without phonons or spin–orbit coupling", "program": "dft", "known_error": "In our tests on 44 magnetic insulators of 3d metals, HSE06 missed the measured gap, mostly an edge of absorption, by 0.7 eV on average, and was usually too wide."}, "notes": ["Whether the gap is direct is judged in the zone of the magnetic cell, which is twice as large as the crystal's primitive cell and folds its bands.", "Spin–orbit coupling, which is left out, may change this gap.", "An atomic sphere holds only a third to three quarters of a 4d or 5d ion's spin.", "The remaining notes are on the crystal's structure and ground state.", "r²SCAN+U can choose the wrong magnetic order, or give one to a crystal that really has none."], "caution": "Some of these results are doubtful; see the notes after them.", "structure": {"cell": {"a": 6.374, "b": 6.55, "c": 5.967}, "sites": [["Cr", "4k", 0, 0, 0.2453], ["Rh", "2b", 0.5, 0, 0], ["W", "2c", 0.5, 0, 0.5], ["O", "4g", 0.1947, 0, 0], ["O", "4h", 0.199, 0, 0.5], ["O", "8n", 0, 0.3022, 0.2636]], "relaxed_in": "r²SCAN+U (U = 1 eV on Cr and 3 eV on W)", "starting_structure": "a calculated one from the Alexandria database"}, "values": {"band_gap_eV": 1.2, "gap_type": "indirect, but nearly direct", "least_direct_gap_eV": 1.22, "band_gap_with_spin_orbit_eV": null, "sizes_of_the_largest_moments_within_atomic_spheres_μB": {"Cr": 2.33, "Rh": 0.36, "O": 0.18}}, "ground_state": {"method": "r²SCAN+U", "program": "dft", "energy_above_hull_meV_per_atom": 23, "band_gap_eV": 0.53, "band_gap_with_spin_orbit_eV": 0.53, "magnetic_order": "antiferromagnetic"}, "notes_on_the_results": {"notes": ["HSE06 can hold up moments and open a false gap in a compound of a 4d or 5d metal that is really a metal, as many ruthenates and molybdates are.", "HSE06 with spin–orbit coupling isn't set up here for magnets. The change that the coupling makes in r²SCAN+U would leave a gap of 1.20 eV, but what it does to this partly filled shell there needn't hold in HSE06."]}, "run_times": {"this_property": ["HSE06 single point with band energies (24 atoms, 36 k-points, bands at 6 k-points, spin-polarised): 68 s on 16 vCPUs (AMD EPYC)."]}}